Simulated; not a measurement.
{"formula": "Fr2TlZrOF5", "space_group": "I4mm", "property": "refractive index and optical absorption", "method": {"name": "r²SCAN by independent particles, moved to HSE06's gap, without excitons, local fields, phonons or spin–orbit coupling", "program": "dft", "known_error": "In our tests on 54 crystals with direct gaps over 1.2 eV, it missed the refractive index measured below the gap by 3% on average, while Abbe numbers were about a quarter too high, and absorption near the edge was often only half the measured."}, "notes": ["If p, d or f levels of Tl form a band edge, spin–orbit coupling mixes them, which can brighten a weak or forbidden transition, though not one that parity forbids.", "The onsets share the error of HSE06's gap. In our tests on ten halides of Tl or Pb, HSE06 without spin–orbit coupling missed the measured gap by 0.3 eV on average, either way.", "In our tests on five halides of Tl or Pb, HSE06's gap with the coupling was 0.4 to 1.0 eV narrower than the measured one.", "Coordinates of k are in the reciprocal axes of the conventional cell.", "The remaining notes are on the crystal's structure and ground state.", "Nearly all the compounds of Fr from which the hull is built are copies of like elements' compounds, so a missing competing phase is likelier than usual.", "The gap of a halide in r²SCAN is typically 25 to 35% too narrow, by our tests.", "With spin–orbit coupling a gap in r²SCAN is usually too narrow, so it needn't be nearer the real one than the gap without."], "caution": "Some of these results are doubtful; see the notes after them.", "structure": {"cell": {"a": 6.786, "c": 9.494}, "sites": [["Fr", "4b", 0, 0.5, 0], ["Tl", "2a", 0, 0, 0.23], ["Zr", "2a", 0, 0, 0.7671], ["O", "2a", 0, 0, 0.9666], ["F", "2a", 0, 0, 0.5411], ["F", "8c", 0.2141, 0.2141, 0.7444]], "relaxed_in": "r²SCAN", "starting_structure": "a guess, made by putting other elements into another crystal's structure, with its cell estimated from like compounds, by learned potentials and a fit to DFT's volumes"}, "values": {"refractive_index_at_long_wavelengths": 1.69, "electronic_permittivity": 2.87, "refractive_index_at_589_nm": 1.72, "refractive_index_at_589_nm_by_polarisation": {"across c": 1.68, "along c": 1.79}, "birefringence_at_long_wavelengths": 0.099, "birefringence_at_589_nm": 0.109, "abbe_number": 41, "onset_of_direct_absorption_at_1_per_μm_eV": 5.63, "onset_above_band_gap_eV": 0.38, "onset_of_direct_absorption_at_10_per_μm_eV": 5.75, "direct_absorption_at_589_nm_per_μm": 0, "efficiency_of_an_ideal_solar_cell_0.5_μm_thick_by_direct_absorption_percent": 0.0}, "ground_state": {"method": "r²SCAN", "program": "dft", "energy_above_hull_meV_per_atom": 16, "magnetic_order": "none"}, "notes_on_the_results": {"notes": ["Every transition is moved up by 0.83 eV, which makes the least direct gap 5.63 eV, as in HSE06. The band gap in HSE06 is 5.25 eV, and without phonons nothing is absorbed between the two.", "The transition across r²SCAN's least direct gap, at the zone-boundary point k = (0.5, 0, 0.5), is weak: its Kane energy 2|p|²/m is 0.35 eV, as a mean over polarisations (0.52 across c and 0.01 along c). The first transition at that point whose mean Kane energy is 1 eV or more lies 0.94 eV higher.", "The polarisations' onsets lie close together: their spread, from where one reaches 1 per μm to where all do, is 0.05 eV.", "Up to 13 eV, the mean ε₂, smoothed by 0.1 eV, has 5 peaks, of which the lowest in energy and the most prominent are 2.9 at 6.7 eV, 2.5 at 7.9 eV, 3.3 at 9.3 eV and 2.7 at 11.9 eV.", "Spin–orbit coupling, which is left out, narrows the least direct gap by 0.37 eV, and may move the onsets by as much."]}, "run_times": {"this_property": ["HSE06 single point with band energies (10 atoms, 3×3×3 k-mesh, bands at 4 k-points): 14 s on 16 vCPUs (Intel Xeon).", "r²SCAN single point with independent-particle optics, 2 runs (10 atoms, 75 k-points): 25 s (1 k-point for the optics, 30 empty bands) and 3.5 min (47 empty bands, k·p interpolation between the k-points) on 4 vCPUs (Intel Xeon).", "Together these used 19 vCPU-minutes."]}}